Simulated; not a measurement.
{"title": "Mg(C₅H₅)₂(g) + H* → MgC₅H₅* + C₅H₆(g), at a surface N atom on H-covered InN(000-1)", "sort": "exchange with a surface group", "process": "epitaxy on InN from the vapour, or its doping, pretreatment or contamination", "equation": "Mg(C₅H₅)₂(g) + H* → MgC₅H₅* + C₅H₆(g)", "surface": "H-covered InN(000-1): the face that ends in N. Three top atoms in four bear H. The site is a surface N atom. In the equation, * marks a group on the surface.", "molecules": ["magnesocene"], "series": [{"series": "exchange with a surface group, as the reaction changes (crystal: InN; face: (000-1); cover of the other sites: H; at a surface N atom, with one top atom in four uncovered)", "what_changes": "the reaction", "here": "Mg(C₅H₅)₂(g) + H* → MgC₅H₅* + C₅H₆(g)"}, {"series": "exchange with a surface group, as the crystal changes (reaction: Mg(C₅H₅)₂(g) + H* → MgC₅H₅* + C₅H₆(g); face: (000-1); cover of the other sites: H; at a surface N atom, with one top atom in four uncovered)", "what_changes": "the crystal", "here": "InN"}, {"series": "exchange with a surface group, as the face changes (reaction: Mg(C₅H₅)₂(g) + H* → MgC₅H₅* + C₅H₆(g); crystal: InN; cover of the other sites: H)", "what_changes": "the face", "here": "(000-1), at a surface N atom, with one top atom in four uncovered"}], "method": {"slab": "The slab has 8 atomic layers, and was built at the bulk's r²SCAN+rVV10 lattice constants. Its lowest two layers are held, as is the underside's ending of H on three dangling bonds in four and NH₃ on the fourth. The top's reconstruction and cover were chosen, and weren't tested against others. For this record DFT relaxed all but the 45 held atoms of the slab's 126 (In₄₈N₅₁H₂₇), in a periodic cell of 12.25 by 12.25 Å at 120° (1.30 nm²) that is 30 Å high.", "dft": "Plane-wave PAW DFT in our DFT code, with a cutoff of 510 eV (around which the plane waves fade out), a 2×2 mesh of k-points shifted from Γ by 0.5 and 0.5 of a step, Gaussian smearing of 0.02 eV and a dipole correction. Each gas is one molecule in a box, at the same cutoff. Structures were converged on r²SCAN+rVV10's own forces, to 0.03 eV/Å unless a doubt says otherwise, by our optimiser, in which a learned potential only chooses the next point. Each energy is then a single point with a search for lower electronic states, magnetic ones included. The values in HSE06-D3(BJ), rev-vdW-DF2 and RPBE are such single points on r²SCAN+rVV10's structures, and not those methods' own minima or saddles. RPBE has no dispersion term, so can put a state that dispersion binds, as it does a large adsorbed molecule, far too high.", "search": "Paths were searched with the potential PET-MAD (PET-MAD-S 1.6, learned from r²SCAN without spin), with D3(BJ) added. From 2 choices of reacting atoms it relaxed 112 poses with the bonds half made, tried to climb from 16 of them to saddles, and drove the bonds from 10 other starts, and found 6 paths, repeats included. A first search, which drew the gas to the group's own site, gave a higher path. This one drew it to the bare atoms beside that site. One of the lowest paths was then tried in DFT. Each saddle has a negative curvature in DFT, and was followed down on both sides. A lower path, or another reaction altogether, may exist. Any barrier between the gas and the path's start wasn't searched for in DFT.", "zero_point_terms": "They are harmonic, from the vibrations of 19 atoms at and around the reacting bonds, with all the others held. Each is for r²SCAN+rVV10's own states, and needn't suit a method whose value is between others. None is given for a value whose free molecule isn't wholly among those atoms.", "warnings": "The optimiser's points go through the program's interface for dynamics, which can warn of a trajectory's energy whenever the search jumps to an unrelated structure. A real change of electronic state at a given structure shows against its single point, and is then listed as a doubt."}, "known_errors": ["This sort of step hasn't been checked against measurements. Where 17 of our saddles' energies from the gas were set against experiments, mostly for small molecules on silicon and metals, r²SCAN+rVV10 was off by 0.38 eV on average (70% of their mean size), and too low in 16. On the same structures the error was 0.30 eV (55%) in rev-vdW-DF2, 0.28 eV (51%) in RPBE.", "In 94 random steps of this kind, a second search with two to four times the tries found a path more than 0.1 eV lower, or one with no barrier, in 6, where barriers averaged 1.0 eV. Six slower ones hadn't ended, and neither search can find a mechanism that wasn't among its routes.", "On our structures, mostly of non-metals, VASP's single points repeated 133 of r²SCAN+rVV10's barriers to 0.008 eV on average (1% of their mean size), and 159 reaction energies to 0.012 eV (1%). A finer k-mesh moved such values by under 0.01 eV on average (under 1%), and by 0.17 eV at most.", "Energies are electronic ones, extrapolated to no smearing, with no zero-point, thermal or entropy terms and no spin–orbit coupling. They hold for this slab and coverage, and the slab's size wasn't varied for this case."], "doubts": ["Some of these results are doubtful; see the notes after them."], "reacting_bonds": {"site_and_mechanism": "the molecule's C atom bonds to the surface group's H atom, and the rest of the molecule stays on the surface", "bonds_to_form": ["C128–H125"], "bonds_to_break": ["Mg127–C128", "N6–H125"], "pairs_that_the_search_drew_together": ["Mg127–N1"], "bonds_free_to_break_or_stay": ["Mg127–C129", "Mg127–C130", "Mg127–C131", "Mg127–C132"]}, "outcome": "One saddle was found on the path.", "values": [{"quantity": "barrier", "definition": "The energy of the saddle less that of intermediate 1.", "eV": {"r²SCAN+rVV10": 1.44, "HSE06-D3(BJ)": 1.54, "rev-vdW-DF2": 1.27, "RPBE": 1.16}, "agreement": "The slab's 3 methods with dispersion span 0.27 eV, or 19% of r²SCAN+rVV10's value.", "zero_point_term_to_add_eV": {"r²SCAN+rVV10": -0.04}}, {"quantity": "saddle's energy from the gas", "definition": "The energy of the saddle less that of the reactants apart. It's negative where the saddle lies below the gas's level.", "eV": {"r²SCAN+rVV10": 0.33, "HSE06-D3(BJ)": 0.16, "rev-vdW-DF2": 0.33, "RPBE": 1.45}, "agreement": "The slab's 3 methods with dispersion agree on the sign, and span 0.17 eV, or 52% of r²SCAN+rVV10's value. RPBE, without dispersion, has the same sign as r²SCAN+rVV10."}, {"quantity": "reverse barrier", "definition": "The energy of the saddle less that of the path's end.", "eV": {"r²SCAN+rVV10": 0.11, "HSE06-D3(BJ)": 0.11, "rev-vdW-DF2": 0.11, "RPBE": 0.16}, "agreement": "The slab's 3 methods with dispersion span 0.00 eV, or 0% of r²SCAN+rVV10's value.", "zero_point_term_to_add_eV": {"r²SCAN+rVV10": -0.02}}, {"quantity": "largest rise", "definition": "Each method's own largest rise from one state to a later one, between the reactants and the products, among the states that it calculated. In r²SCAN+rVV10 it's from intermediate 1 to the saddle.", "eV": {"r²SCAN+rVV10": 1.44, "HSE06-D3(BJ)": 1.54, "rev-vdW-DF2": 1.27, "RPBE": 1.45}, "agreement": "The slab's 3 methods with dispersion span 0.27 eV, or 19% of r²SCAN+rVV10's value.", "zero_point_term_to_add_eV": {"r²SCAN+rVV10": -0.04}}, {"quantity": "adsorption energy", "definition": "The energy of intermediate 1 less that of the reactants apart. It's negative where the gas binds, before it reacts. In that state a ligand has slipped on its centre (Mg127–C129, Mg127–C130 and Mg127–C131 parted). Only places near the reacting sites were searched.", "eV": {"r²SCAN+rVV10": -1.11, "HSE06-D3(BJ)": -1.38, "rev-vdW-DF2": -0.94, "RPBE": 0.29}, "agreement": "The slab's 3 methods with dispersion agree on the sign, and span 0.44 eV, or 40% of r²SCAN+rVV10's value. RPBE, without dispersion, has the opposite sign to r²SCAN+rVV10."}, {"quantity": "reaction energy", "definition": "The energy of the products apart less that of the reactants apart. It's negative where the step releases energy. The surface after was relaxed from this path's end, and may not be in its lowest form.", "eV": {"r²SCAN+rVV10": 0.2, "HSE06-D3(BJ)": 0.04, "rev-vdW-DF2": 0.12, "RPBE": 0.46}, "agreement": "The slab's 3 methods with dispersion agree on the sign, and span 0.16 eV, or 80% of r²SCAN+rVV10's value. RPBE, without dispersion, has the same sign as r²SCAN+rVV10."}, {"quantity": "reaction energy before anything leaves", "definition": "The energy of the path's end less that of the reactants apart.", "eV": {"r²SCAN+rVV10": 0.22, "HSE06-D3(BJ)": 0.04, "rev-vdW-DF2": 0.22, "RPBE": 1.29}, "agreement": "The slab's 3 methods with dispersion agree on the sign, and span 0.18 eV, or 82% of r²SCAN+rVV10's value. RPBE, without dispersion, has the same sign as r²SCAN+rVV10."}, {"quantity": "desorption energy of what leaves", "definition": "The energy of the products apart less that of the path's end. It includes the surface's relaxation afterwards, and no barrier to it was searched for.", "eV": {"r²SCAN+rVV10": -0.02, "HSE06-D3(BJ)": 0.0, "rev-vdW-DF2": -0.1, "RPBE": -0.83}, "agreement": "The slab's 3 methods with dispersion span 0.10 eV.", "zero_point_term_to_add_eV": {"r²SCAN+rVV10": -0.03}}], "rate_constants": {"about": "log₁₀ of rates in s⁻¹ over one saddle at one site, by harmonic transition-state theory. Each takes its method's energies, and r²SCAN+rVV10's quantum vibrations of the atoms that the zero-point terms cover, with those under 50 cm⁻¹ raised to that. The spread is that of the methods with dispersion. It isn't the whole error, since tunnelling, other paths, anharmonic motion and the other atoms' entropy are left out. None is given where a barrier is too low for the theory, or from a molecule that the method binds by under 3kT. They haven't been checked against measurements, and aren't rates of growth or etching.", "tables": [{"of": "From intermediate 1 over the saddle. The molecule can desorb instead, so this doesn't rank gases by how readily they react.", "rates": [{"celsius": 400, "log10_per_second": {"r²SCAN+rVV10": 2.5, "HSE06-D3(BJ)": 1.7, "rev-vdW-DF2": 3.8, "RPBE": null}, "spread_in_decades": 2.1}, {"celsius": 550, "log10_per_second": {"r²SCAN+rVV10": 4.4, "HSE06-D3(BJ)": 3.8, "rev-vdW-DF2": 5.5, "RPBE": null}, "spread_in_decades": 1.7}, {"celsius": 700, "log10_per_second": {"r²SCAN+rVV10": 5.7, "HSE06-D3(BJ)": 5.2, "rev-vdW-DF2": 6.6, "RPBE": null}, "spread_in_decades": 1.4}]}]}, "notes": ["Where two minima follow each other on the path, the saddle between them wasn't located. They can differ in conformation or in bonding.", "A separate search over sites and conformers found no product of this equation alone that lies more than 0.05 eV below this path's."], "states": {"about": "All of these are r²SCAN+rVV10's, unless a key names another method. An atom's number is its place in the cell, and a bonded neighbour is any atom within about 1.3 times the sum of the covalent radii, which at a saddle can be a mere contact. Energies count from the surface before the step, with any arriving gas far away. An imaginary wavenumber is from DFT's curvature along a direction that the optimiser's model gave, so its size is a lower limit. Stiff vibrations are the harmonic ones above 1300 cm⁻¹, of the atoms around the reacting bonds alone. A slab's gap and edges are those of the whole thin slab at its k-points, surface states and underside included, so they aren't the material's own. Those points omit Γ, so they can overstate even the slab's gap, and serve only to compare states. Where a molecule has no bound empty level, its LUMO is a state of its box. The dipole is the whole cell's, and is positive where its positive end is on top.", "in_order": [{"state": "the surface before the step", "is": "a minimum", "lengths_Å": {"N6–H125": 1.02}, "stiff_vibrations_per_cm": [3435], "bonded_neighbours_Å": {"N1": "In16 2.09, In23 2.09, In13 2.09", "N6": "H125 1.02, In17 2.16, In16 2.17, In20 2.17", "H125": "N6 1.02"}, "bader_charges_e": {"N1": -1.5, "N6": -1.41, "H125": 0.34}, "gap_eV": {"r²SCAN+rVV10": 1.37, "HSE06-D3(BJ)": 1.98}, "band_edges_from_the_vacuum_eV": {"r²SCAN+rVV10": {"highest_filled": -4.44, "lowest_empty": -3.08}, "HSE06-D3(BJ)": {"highest_filled": -4.82, "lowest_empty": -2.84}}, "dipole_e_Å": 0.2}, {"state": "the arriving gas", "is": "a molecule of MgC₁₀H₁₀", "lengths_Å": {"Mg127–C128": 2.32, "Mg127–C129": 2.32, "Mg127–C130": 2.32, "Mg127–C131": 2.32, "Mg127–C132": 2.32}, "bonded_neighbours_Å": {"Mg127": "10 C at 2.32 to 2.32", "C128": "H133 1.08, C132 1.42, C129 1.42, Mg127 2.32", "C129": "H134 1.08, C130 1.42, C128 1.42, Mg127 2.32", "C130": "H135 1.08, C129 1.42, C131 1.42, Mg127 2.32", "C131": "H136 1.08, C132 1.42, C130 1.42, Mg127 2.32", "C132": "H137 1.08, C128 1.42, C131 1.42, Mg127 2.32"}, "bader_charges_e": {"Mg127": 1.71, "C128": -0.2, "C129": -0.2, "C130": -0.2, "C131": -0.2, "C132": -0.2}, "homo_lumo_gap_eV": {"r²SCAN+rVV10": 5.24, "HSE06-D3(BJ)": 5.37}}, {"state": "the path's start", "is": "a minimum", "energy_eV": -1.11, "lengths_Å": {"C128–H125": 2.92, "Mg127–C128": 2.31, "N6–H125": 1.02, "Mg127–N1": 2.1, "Mg127–C129": 3.11, "Mg127–C130": 3.58, "Mg127–C131": 3.25, "Mg127–C132": 2.42}}, {"state": "intermediate 1", "is": "a minimum", "energy_eV": -1.11, "lengths_Å": {"C128–H125": 2.4, "Mg127–C128": 2.42, "N6–H125": 1.02, "Mg127–N1": 2.11, "Mg127–C129": 3.24, "Mg127–C130": 3.58, "Mg127–C131": 3.12, "Mg127–C132": 2.32}, "bonded_neighbours_Å": {"N1": "Mg127 2.11, In23 2.14, In16 2.15, In13 2.15", "N6": "H125 1.02, In17 2.14, In20 2.16, In16 2.16", "H125": "N6 1.02", "Mg127": "N1 2.11, C132 2.32, C139 2.36, C140 2.37, C138 2.41, C128 2.42, C141 2.44, C142 2.47", "C128": "H133 1.08, C129 1.41, C132 1.45, Mg127 2.42", "C129": "H134 1.08, C130 1.40, C128 1.41", "C130": "H135 1.08, C131 1.40, C129 1.40", "C131": "H136 1.08, C130 1.40, C132 1.41", "C132": "H137 1.08, C131 1.41, C128 1.45, Mg127 2.32"}, "bader_charges_e": {"N1": -1.67, "N6": -1.44, "H125": 0.38, "Mg127": 1.7, "C128": -0.28, "C129": -0.06, "C130": -0.05, "C131": -0.07, "C132": -0.32}, "gap_eV": {"r²SCAN+rVV10": 0.82, "HSE06-D3(BJ)": 1.39}, "dipole_e_Å": -0.77}, {"state": "the saddle", "is": "a saddle", "energy_eV": 0.33, "lengths_Å": {"C128–H125": 1.12, "Mg127–C128": 3.06, "N6–H125": 2.08, "Mg127–N1": 1.99, "Mg127–C129": 4.06, "Mg127–C130": 4.22, "Mg127–C131": 3.39, "Mg127–C132": 2.49}, "angles_deg": {"Mg127–C128–H125": 118, "N6–H125–C128": 137}, "imaginary_wavenumber_per_cm": 60, "bonded_neighbours_Å": {"N1": "Mg127 1.99, In23 2.15, In13 2.16, In16 2.20", "N6": "In17 2.09, In16 2.09, In20 2.10", "H125": "C128 1.12", "Mg127": "N1 1.99, C139 2.33, C140 2.34, C138 2.37, C141 2.38, C142 2.41, C132 2.49", "C128": "H133 1.10, H125 1.12, C129 1.48, C132 1.49", "C129": "H134 1.08, C130 1.36, C128 1.48", "C130": "H135 1.08, C129 1.36, C131 1.44", "C131": "H136 1.08, C132 1.36, C130 1.44", "C132": "H137 1.08, C131 1.36, C128 1.49, Mg127 2.49"}, "bader_charges_e": {"N1": -1.74, "N6": -1.49, "H125": 0.18, "Mg127": 1.69, "C128": -0.06, "C129": -0.04, "C130": -0.03, "C131": -0.03, "C132": -0.22}, "gap_eV": {"r²SCAN+rVV10": 1.27, "HSE06-D3(BJ)": 1.91}, "dipole_e_Å": 0.3}, {"state": "the path's end", "is": "a minimum", "energy_eV": 0.22, "lengths_Å": {"C128–H125": 1.1, "Mg127–C128": 3.58, "N6–H125": 3.71, "Mg127–N1": 1.99, "Mg127–C129": 4.12, "Mg127–C130": 3.73, "Mg127–C131": 2.76, "Mg127–C132": 2.6}, "bonded_neighbours_Å": {"N1": "Mg127 1.99, In23 2.16, In13 2.16, In16 2.20", "N6": "In16 2.09, In17 2.09, In20 2.11", "H125": "C128 1.10", "Mg127": "N1 1.99, C139 2.35, C138 2.37, C140 2.37, C141 2.41, C142 2.41, C132 2.60", "C128": "H133 1.10, H125 1.10, C129 1.49, C132 1.50", "C129": "H134 1.08, C130 1.35, C128 1.49", "C130": "H135 1.08, C129 1.35, C131 1.46", "C131": "H136 1.09, C132 1.36, C130 1.46", "C132": "H137 1.10, C131 1.36, C128 1.50, Mg127 2.60"}, "bader_charges_e": {"N1": -1.74, "N6": -1.51, "H125": 0.06, "Mg127": 1.69, "C128": 0.01, "C129": -0.04, "C130": -0.03, "C131": -0.12, "C132": -0.22}, "gap_eV": {"r²SCAN+rVV10": 1.29, "HSE06-D3(BJ)": 1.93}, "dipole_e_Å": 0.46}, {"state": "the surface after the step", "is": "a minimum", "lengths_Å": {"Mg127–N1": 2.15}, "bonded_neighbours_Å": {"N1": "In13 2.14, In23 2.15, In16 2.17, Mg127 2.15", "N6": "Mg127 2.14, In17 2.14, In16 2.14, In20 2.17", "Mg127": "N6 2.14, N1 2.15, C138 2.35, C139 2.37, C142 2.37, C141 2.39, C140 2.39"}, "bader_charges_e": {"N1": -1.67, "N6": -1.66, "Mg127": 1.71}, "gap_eV": {"r²SCAN+rVV10": 1.27, "HSE06-D3(BJ)": 1.92}, "band_edges_from_the_vacuum_eV": {"r²SCAN+rVV10": {"highest_filled": -4.97, "lowest_empty": -3.7}, "HSE06-D3(BJ)": {"highest_filled": -5.41, "lowest_empty": -3.48}}, "dipole_e_Å": -0.24, "other_bonds_since_the_reactants": "N6–Mg127 formed"}, {"state": "the leaving gas", "is": "a molecule of C₅H₆", "lengths_Å": {"C128–H125": 1.1}, "bonded_neighbours_Å": {"H125": "C128 1.10", "C128": "H133 1.10, H125 1.10, C132 1.50, C129 1.50", "C129": "H134 1.08, C130 1.35, C128 1.50", "C130": "H135 1.08, C129 1.35, C131 1.46", "C131": "H136 1.08, C132 1.35, C130 1.46", "C132": "H137 1.08, C131 1.35, C128 1.50"}, "bader_charges_e": {"H125": 0.03, "C128": 0.02, "C129": -0.05, "C130": -0.04, "C131": -0.04, "C132": -0.05}, "homo_lumo_gap_eV": {"r²SCAN+rVV10": 4.15, "HSE06-D3(BJ)": 5.0}}]}, "structures": {"about": "Positions in Å of the reacting groups and the atoms that hold them, with the vacuum along +z. The slab is periodic in its plane, so two bonded atoms may be printed a cell apart. The minima and saddles are r²SCAN+rVV10's.", "the path's start": "N1 4.07 -0.02 17.89; N6 4.09 3.54 17.65; In13 2.10 0.01 17.04; In16 5.06 1.70 17.07; In17 2.03 3.55 16.99; In20 5.08 5.38 17.02; In23 5.08 -1.71 17.07; H125 4.08 3.59 18.67; Mg127 4.03 -0.10 19.99; C128 2.65 1.70 20.38; C129 2.86 2.25 21.66; C130 2.14 1.49 22.59; C131 1.47 0.46 21.91; C132 1.77 0.57 20.54; H133 2.93 2.16 19.44; H134 3.49 3.10 21.89; H135 2.13 1.64 23.66; H136 0.85 -0.30 22.35; H137 1.25 0.03 19.75; C138 6.29 -0.74 20.67; C139 5.64 -0.04 21.73; C140 4.56 -0.83 22.17; C141 4.51 -2.00 21.39; C142 5.59 -1.95 20.46; H143 7.19 -0.41 20.17; H144 5.94 0.91 22.14; H145 3.86 -0.56 22.95; H146 3.81 -2.82 21.51; H147 5.87 -2.75 19.79", "the saddle": "N1 4.09 -0.01 17.85; N6 4.09 3.54 17.72; In13 2.09 0.01 17.03; In16 5.05 1.80 17.05; In17 2.12 3.56 17.04; In20 5.03 5.31 17.08; In23 5.09 -1.73 17.00; H125 4.39 3.52 19.77; Mg127 4.19 -0.20 19.83; C128 4.43 2.76 20.59; C129 4.38 3.24 21.98; C130 3.21 2.87 22.55; C131 2.44 2.12 21.59; C132 3.16 1.99 20.44; H133 5.37 2.22 20.36; H134 5.18 3.79 22.46; H135 2.88 3.11 23.56; H136 1.43 1.76 21.75; H137 2.76 1.69 19.48; C138 5.93 -1.05 21.18; C139 4.98 -0.41 22.01; C140 3.77 -1.13 21.93; C141 3.97 -2.23 21.06; C142 5.31 -2.18 20.60; H143 6.97 -0.76 21.06; H144 5.14 0.48 22.60; H145 2.85 -0.89 22.45; H146 3.24 -2.99 20.82; H147 5.78 -2.90 19.95", "the path's end": "N1 4.09 0.00 17.86; N6 4.08 3.51 17.73; In13 2.09 0.02 17.03; In16 5.05 1.80 17.04; In17 2.12 3.56 17.00; In20 5.02 5.29 17.11; In23 5.08 -1.72 17.02; H125 3.74 4.07 21.38; Mg127 4.17 -0.12 19.85; C128 3.83 3.00 21.57; C129 3.04 2.56 22.76; C130 2.10 1.68 22.36; C131 2.21 1.49 20.92; C132 3.23 2.23 20.43; H133 4.91 2.82 21.69; H134 3.21 2.91 23.77; H135 1.37 1.20 23.00; H136 1.53 0.86 20.35; H137 3.51 2.47 19.39; C138 5.98 -0.95 21.13; C139 5.04 -0.35 22.01; C140 3.85 -1.12 21.97; C141 4.05 -2.19 21.07; C142 5.37 -2.09 20.56; H143 6.99 -0.62 20.97; H144 5.20 0.52 22.63; H145 2.96 -0.94 22.55; H146 3.34 -2.97 20.85; H147 5.83 -2.79 19.87"}, "notes_on_the_results": {"doubts": ["Off the path, the search met a minimum at -1.18 eV in r²SCAN+rVV10, in which bonds have already changed (Mg127–C128 parted). So there may be an easier way, and no value counts from it.", "At the saddle none of the step's own bonds is clearly forming or breaking: each is either well beyond a bond's length or little changed by the unstable mode, in which H125 moves most. So it's either a very loose saddle or that of another motion on the way, such as a group's turning. Values that rest on it are this path's, and a better path may lie lower."]}, "run_times": ["relaxations with the learned potential PET-MAD and D3(BJ) (126 atoms): 24 s on 8 vCPUs (Intel Xeon).", "search for the step's paths with the learned potential PET-MAD and D3(BJ), 2 runs (147 atoms): 3,648 to 4,530 s each on 16 vCPUs (AMD EPYC).", "r²SCAN+rVV10 relaxation in our DFT code, with the learned potential PET-MAD choosing the steps, 10 runs (126 to 147 atoms): 127 to 340 s each on 16 vCPUs (AMD EPYC, Intel Xeon, Intel Xeon 6975P-C).", "r²SCAN+rVV10 single point in our DFT code, with a search for lower electronic states, 18 runs (126 to 147 atoms): 138 to 695 s each on 16 vCPUs (AMD EPYC, AMD EPYC 9755, Intel Xeon, Intel Xeon 6975P-C).", "r²SCAN+rVV10 relaxation of a molecule in our DFT code, with the learned potential PET-MAD choosing the steps, 3 runs (11 to 21 atoms): 19 to 75 s each on 8 vCPUs (AMD EPYC, Intel Xeon).", "r²SCAN+rVV10 single point of a molecule in our DFT code, with a search for lower electronic states, 3 runs (11 to 21 atoms): 30 to 109 s each on 8 vCPUs (AMD EPYC, Intel Xeon).", "r²SCAN+rVV10 search for saddles and their ends in our DFT code, with the learned potential PET-MAD choosing the steps, 4 runs (147 atoms): 946 to 37,525 s each on 16 vCPUs (AMD EPYC, Intel Xeon).", "rev-vdW-DF2 single point of a molecule in our DFT code, with a search for lower electronic states, 3 runs (11 to 21 atoms): 14 to 34 s each on 8 vCPUs (AMD EPYC, Intel Xeon).", "RPBE single point of a molecule in our DFT code, with a search for lower electronic states, 3 runs (11 to 21 atoms): 8 to 17 s each on 8 vCPUs (AMD EPYC, Intel Xeon).", "HSE06-D3(BJ) single point of a molecule in our DFT code, with a search for lower electronic states (21 atoms): 11 s on one H200.", "HSE06-D3(BJ) single point of a molecule in our DFT code, with a search for lower electronic states, 2 runs (11 atoms): 17 to 44 s each on 8 vCPUs (AMD EPYC, Intel Xeon).", "rev-vdW-DF2 single point in our DFT code, with a search for lower electronic states, 3 runs (126 to 147 atoms): 187 to 575 s each on 16 vCPUs (AMD EPYC, Intel Xeon).", "RPBE single point in our DFT code, with a search for lower electronic states, 3 runs (126 to 147 atoms): 89 to 163 s each on 16 vCPUs (AMD EPYC).", "HSE06-D3(BJ) single point in our DFT code, with a search for lower electronic states, 3 runs (126 to 147 atoms): 24 to 29 s each on one H100.", "rev-vdW-DF2 single points on 4 structures in our DFT code, with a search for lower electronic states, 2 runs (147 atoms): 563 to 851 s each on 16 vCPUs (AMD EPYC).", "RPBE single points on 4 structures in our DFT code, with a search for lower electronic states, 2 runs (147 atoms): 780 to 793 s each on 16 vCPUs (Intel Xeon).", "HSE06-D3(BJ) single points on 4 structures in our DFT code, with a search for lower electronic states, 2 runs (147 atoms): 115 to 161 s each on one H100.", "r²SCAN+rVV10 force constants by finite differences in our DFT code, 12 runs (126 to 147 atoms): 829 to 5,412 s each on 16 vCPUs (AMD EPYC, AMD EPYC 9755, Intel Xeon).", "r²SCAN+rVV10 force constants by finite differences in our DFT code, 3 runs (11 to 21 atoms): 162 to 335 s each on 8 vCPUs (AMD EPYC, Intel Xeon).", "search for the lowest product with the learned potential PET-MAD and D3(BJ) (147 atoms): 312 s on 16 vCPUs (Intel Xeon)."]}